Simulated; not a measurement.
{"formula": "RbNaAgSb", "space_group": "P2_1/m", "property": "Bader charges", "method": {"name": "r²SCAN+rVV10, with Bader's analysis of the density", "program": "our DFT code", "known_error": "In our tests on over 100 crystals, our DFT code's and VASP's mean charges of an element differed by 0.01 e in the median, and by about 0.3 e at most, in perchlorates, where our DFT code's match a calculation with all the electrons."}, "notes": ["A Bader charge is not an oxidation state: in a salt it's usually smaller, and in an alloy it also counts how the atoms share the space.", "Our own script averages the atoms' charges, and gives any maximum of the density on a bond between two like atoms of a non-metal or metalloid to those atoms.", "The values leave out spin–orbit coupling.", "The remaining notes are on the crystal's structure and ground state.", "Without spin–orbit coupling, a narrow gap in r²SCAN+rVV10 of a compound of Sb, Te, Hg or Tl can be too wide as well as too narrow."], "structure": {"cell": {"a": 5.871, "b": 5.812, "c": 7.546, "beta": 105.87}, "sites": [["Rb", "2e", 0.4198, 0.25, 0.8144], ["Na", "2e", 0.7923, 0.25, 0.5055], ["Ag", "2a", 0, 0, 0], ["Sb", "2e", 0.2121, 0.25, 0.3005]], "relaxed_in": "r²SCAN+rVV10", "starting_structure": "a calculated one from the Open Quantum Materials Database"}, "values": {"mean_charges_e": {"Rb": 0.72, "Na": 0.8, "Ag": -0.29, "Sb": -1.24}, "mean_basin_volumes_Å3": {"Rb": 29.6, "Na": 11.5, "Ag": 28.4, "Sb": 54.3}}, "ground_state": {"method": "r²SCAN+rVV10", "program": "our DFT code", "energy_above_hull_meV_per_atom": 7, "magnetic_order": "none"}, "run_times": {"this_property": ["Our DFT code, r²SCAN+rVV10 single point with Bader charges (8 atoms, 160 k-points): 37 s on 4 vCPUs (Intel Xeon)."]}}